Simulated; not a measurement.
{"series": "H replaced by X (3.4 per nm², or 1/2 for each (1×1) cell of the unreconstructed face), on Si(100)-(2×1), with one H on each dimer atom", "what_changes": "the halogen X", "about": "These values are gathered from the members' own records, and the series may have further members that aren't given here. A pair of members is compared in the methods that have both. The methods disagree on it if two put it in opposite orders, each by more than any stated margin, and it's otherwise too close to tell if one is within that margin. Signs are counted likewise. A percentage is null where the mean size is within the margin. Agreement between methods doesn't show that they're right.", "quantities": [{"quantity": "the mean energy of H(surface) + HX(g) → X(surface) + H₂(g), in eV", "methods_and_checks": ["r²SCAN+rVV10, on the lowest structures that a search on learned potentials and DFT's relaxations found. A mean or a change counts from the starting surface. RPBE, rev-vdW-DF2 and HSE06 are single points on the r²SCAN+rVV10 structures and lattice, and of those only rev-vdW-DF2 has dispersion. The cell keeps the untreated lattice, so a modified layer can be strained. Energies have no zero-point, thermal or spin–orbit terms, and none is a barrier. Against measurements, r²SCAN+rVV10 overbound atoms on metals by a mean 12% of their bonds (28% for halogens), where RPBE erred by 5%, and its shifts of levels were off by 38%. Both missed our marks. No binding energy was checked on a semiconductor."], "members": [{"member": "F", "note": "The added atoms lie on the surface, and break none of its back bonds.", "r²SCAN+rVV10": -1.01, "RPBE": -0.84, "rev-vdW-DF2": -0.97, "HSE06": -0.82}, {"member": "Cl", "note": "The added atoms lie on the surface, and break none of its back bonds.", "r²SCAN+rVV10": -0.84, "RPBE": -0.62, "rev-vdW-DF2": -0.84, "HSE06": -0.64}, {"member": "Br", "note": "The added atoms lie on the surface, and break none of its back bonds.", "r²SCAN+rVV10": -0.91, "RPBE": -0.68, "rev-vdW-DF2": -0.91, "HSE06": -0.7}, {"member": "I", "note": "The added atoms lie on the surface, and break none of its back bonds.", "r²SCAN+rVV10": -0.97, "RPBE": -0.66, "rev-vdW-DF2": -0.96, "HSE06": -0.71}], "agreement": {"margin": 0.03, "all methods": {"on_each_member's_sign": {"agree": 4, "disagree": 0}, "on_each_pair's_order": {"agree": 4, "disagree": 0, "too_close_to_tell": 2}}, "RPBE against r²SCAN+rVV10": {"on_each_member's_sign": {"agree": 4, "disagree": 0}, "on_each_pair's_order": {"agree": 5, "disagree": 0, "too_close_to_tell": 1}, "mean_difference": 0.232, "mean_absolute_difference_as_percent_of_the_mean_size": 24.9, "mean_absolute_difference_in_changes_between_members_as_percent_of_their_mean_size": 75.4}, "rev-vdW-DF2 against r²SCAN+rVV10": {"on_each_member's_sign": {"agree": 4, "disagree": 0}, "on_each_pair's_order": {"agree": 5, "disagree": 0, "too_close_to_tell": 1}, "mean_difference": 0.0125, "mean_absolute_difference_as_percent_of_the_mean_size": 1.3, "mean_absolute_difference_in_changes_between_members_as_percent_of_their_mean_size": 22.8}, "HSE06 against r²SCAN+rVV10": {"on_each_member's_sign": {"agree": 4, "disagree": 0}, "on_each_pair's_order": {"agree": 5, "disagree": 0, "too_close_to_tell": 1}, "mean_difference": 0.215, "mean_absolute_difference_as_percent_of_the_mean_size": 23.1, "mean_absolute_difference_in_changes_between_members_as_percent_of_their_mean_size": 38.6}}}, {"quantity": "the rise of the vacuum level over the slab's inside, in eV", "methods_and_checks": ["r²SCAN+rVV10, on the lowest structures that a search on learned potentials and DFT's relaxations found. A mean or a change counts from the starting surface. RPBE, rev-vdW-DF2 and HSE06 are single points on the r²SCAN+rVV10 structures and lattice, and of those only rev-vdW-DF2 has dispersion. The cell keeps the untreated lattice, so a modified layer can be strained. Energies have no zero-point, thermal or spin–orbit terms, and none is a barrier. Against measurements, r²SCAN+rVV10 overbound atoms on metals by a mean 12% of their bonds (28% for halogens), where RPBE erred by 5%, and its shifts of levels were off by 38%. Both missed our marks. No binding energy was checked on a semiconductor."], "members": [{"member": "F", "r²SCAN+rVV10": 0.77, "RPBE": 0.73, "rev-vdW-DF2": 0.75, "HSE06": 0.83}, {"member": "Cl", "r²SCAN+rVV10": 0.69, "RPBE": 0.66, "rev-vdW-DF2": 0.66, "HSE06": 0.74}, {"member": "Br", "r²SCAN+rVV10": 0.65, "RPBE": 0.6, "rev-vdW-DF2": 0.6, "HSE06": 0.7}, {"member": "I", "r²SCAN+rVV10": 0.52, "RPBE": 0.47, "rev-vdW-DF2": 0.47, "HSE06": 0.57}], "agreement": {"margin": 0.03, "all methods": {"on_each_member's_sign": {"agree": 4, "disagree": 0}, "on_each_pair's_order": {"agree": 6, "disagree": 0}}, "RPBE against r²SCAN+rVV10": {"on_each_member's_sign": {"agree": 4, "disagree": 0}, "on_each_pair's_order": {"agree": 6, "disagree": 0}, "mean_difference": -0.0425, "mean_absolute_difference_as_percent_of_the_mean_size": 6.5, "mean_absolute_difference_in_changes_between_members_as_percent_of_their_mean_size": 8.9}, "rev-vdW-DF2 against r²SCAN+rVV10": {"on_each_member's_sign": {"agree": 4, "disagree": 0}, "on_each_pair's_order": {"agree": 6, "disagree": 0}, "mean_difference": -0.0375, "mean_absolute_difference_as_percent_of_the_mean_size": 5.7, "mean_absolute_difference_in_changes_between_members_as_percent_of_their_mean_size": 13.9}, "HSE06 against r²SCAN+rVV10": {"on_each_member's_sign": {"agree": 4, "disagree": 0}, "on_each_pair's_order": {"agree": 6, "disagree": 0}, "mean_difference": 0.0525, "mean_absolute_difference_as_percent_of_the_mean_size": 8.0, "mean_absolute_difference_in_changes_between_members_as_percent_of_their_mean_size": 3.8}}}, {"quantity": "the energy to take off SiX(g), in eV", "methods_and_checks": ["r²SCAN+rVV10. Each value is one local removal from the lowest structure that a search found, with ligands from within 5 Å. What stays behind was only relaxed, so a value is an upper bound, and can jump by several eV between members with the atom that was within reach and how well its hole heals. All the methods share those structures, so their agreement doesn't make such a jump a trend in etching. None has been checked against a measurement. RPBE, rev-vdW-DF2 and HSE06 are single points on the r²SCAN+rVV10 structures and lattice, and of those only rev-vdW-DF2 has dispersion. The cell keeps the untreated lattice, so a modified layer can be strained. Energies have no zero-point, thermal or spin–orbit terms, and none is a barrier."], "members": [{"member": "F", "note": "Bonds cut: 3 Si–Si. It had 1 of its 1 ligand already.", "r²SCAN+rVV10": 6.25, "RPBE": 5.31, "rev-vdW-DF2": 5.76, "HSE06": 6.16}, {"member": "Cl", "note": "Bonds cut: 3 Si–Si. It had 1 of its 1 ligand already.", "r²SCAN+rVV10": 6.27, "RPBE": 5.17, "rev-vdW-DF2": 5.83, "HSE06": 6.01}, {"member": "Br", "note": "Bonds cut: 3 Si–Si. It had 1 of its 1 ligand already.", "r²SCAN+rVV10": 6.36, "RPBE": 5.29, "rev-vdW-DF2": 5.92, "HSE06": 6.17}, {"member": "I", "note": "Bonds cut: 3 Si–Si. It had 1 of its 1 ligand already.", "r²SCAN+rVV10": 6.44, "RPBE": 5.25, "rev-vdW-DF2": 6.01, "HSE06": 6.19}], "agreement": {"margin": 0.03, "all methods": {"on_each_member's_sign": {"agree": 4, "disagree": 0}, "on_each_pair's_order": {"agree": 2, "disagree": 3, "too_close_to_tell": 1}}, "RPBE against r²SCAN+rVV10": {"on_each_member's_sign": {"agree": 4, "disagree": 0}, "on_each_pair's_order": {"agree": 2, "disagree": 2, "too_close_to_tell": 2}, "mean_difference": -1.08, "mean_absolute_difference_as_percent_of_the_mean_size": 17.0, "mean_absolute_difference_in_changes_between_members_as_percent_of_their_mean_size": 118.2}, "rev-vdW-DF2 against r²SCAN+rVV10": {"on_each_member's_sign": {"agree": 4, "disagree": 0}, "on_each_pair's_order": {"agree": 5, "disagree": 0, "too_close_to_tell": 1}, "mean_difference": -0.45, "mean_absolute_difference_as_percent_of_the_mean_size": 7.1, "mean_absolute_difference_in_changes_between_members_as_percent_of_their_mean_size": 27.3}, "HSE06 against r²SCAN+rVV10": {"on_each_member's_sign": {"agree": 4, "disagree": 0}, "on_each_pair's_order": {"agree": 2, "disagree": 0, "too_close_to_tell": 4}, "mean_difference": -0.198, "mean_absolute_difference_as_percent_of_the_mean_size": 3.1, "mean_absolute_difference_in_changes_between_members_as_percent_of_their_mean_size": 86.4}}}, {"quantity": "the energy to take off SiX₂(g), in eV", "methods_and_checks": ["r²SCAN+rVV10. Each value is one local removal from the lowest structure that a search found, with ligands from within 5 Å. What stays behind was only relaxed, so a value is an upper bound, and can jump by several eV between members with the atom that was within reach and how well its hole heals. All the methods share those structures, so their agreement doesn't make such a jump a trend in etching. None has been checked against a measurement. RPBE, rev-vdW-DF2 and HSE06 are single points on the r²SCAN+rVV10 structures and lattice, and of those only rev-vdW-DF2 has dispersion. The cell keeps the untreated lattice, so a modified layer can be strained. Energies have no zero-point, thermal or spin–orbit terms, and none is a barrier."], "members": [{"member": "F", "note": "Bonds cut: 3 Si–Si, 1 Si–H and 2 Si–F. It had none of its 2 ligands, and took 2 from other atoms.", "r²SCAN+rVV10": 5.36, "RPBE": 4.3, "rev-vdW-DF2": 4.63, "HSE06": 5.12}, {"member": "Cl", "note": "Bonds cut: 3 Si–Si and 1 Si–Cl. It had 1 of its 2 ligands, and took 1 from other atoms.", "r²SCAN+rVV10": 5.72, "RPBE": 4.28, "rev-vdW-DF2": 4.99, "HSE06": 5.36}, {"member": "Br", "note": "Bonds cut: 3 Si–Si, 1 Si–H and 2 Si–Br. It had none of its 2 ligands, and took 2 from other atoms.", "r²SCAN+rVV10": 6.11, "RPBE": 4.72, "rev-vdW-DF2": 5.43, "HSE06": 5.7}, {"member": "I", "note": "Bonds cut: 3 Si–Si, 1 Si–H and 2 Si–I. It had none of its 2 ligands, and took 2 from other atoms.", "r²SCAN+rVV10": 6.37, "RPBE": 4.77, "rev-vdW-DF2": 5.68, "HSE06": 5.84}], "agreement": {"margin": 0.03, "all methods": {"on_each_member's_sign": {"agree": 4, "disagree": 0}, "on_each_pair's_order": {"agree": 5, "disagree": 0, "too_close_to_tell": 1}}, "RPBE against r²SCAN+rVV10": {"on_each_member's_sign": {"agree": 4, "disagree": 0}, "on_each_pair's_order": {"agree": 5, "disagree": 0, "too_close_to_tell": 1}, "mean_difference": -1.37, "mean_absolute_difference_as_percent_of_the_mean_size": 23.3, "mean_absolute_difference_in_changes_between_members_as_percent_of_their_mean_size": 48.8}, "rev-vdW-DF2 against r²SCAN+rVV10": {"on_each_member's_sign": {"agree": 4, "disagree": 0}, "on_each_pair's_order": {"agree": 6, "disagree": 0}, "mean_difference": -0.708, "mean_absolute_difference_as_percent_of_the_mean_size": 12.0, "mean_absolute_difference_in_changes_between_members_as_percent_of_their_mean_size": 5.6}, "HSE06 against r²SCAN+rVV10": {"on_each_member's_sign": {"agree": 4, "disagree": 0}, "on_each_pair's_order": {"agree": 6, "disagree": 0}, "mean_difference": -0.385, "mean_absolute_difference_as_percent_of_the_mean_size": 6.5, "mean_absolute_difference_in_changes_between_members_as_percent_of_their_mean_size": 26.9}}}, {"quantity": "the energy to take off SiX₄(g), in eV", "methods_and_checks": ["r²SCAN+rVV10. Each value is one local removal from the lowest structure that a search found, with ligands from within 5 Å. What stays behind was only relaxed, so a value is an upper bound, and can jump by several eV between members with the atom that was within reach and how well its hole heals. All the methods share those structures, so their agreement doesn't make such a jump a trend in etching. None has been checked against a measurement. RPBE, rev-vdW-DF2 and HSE06 are single points on the r²SCAN+rVV10 structures and lattice, and of those only rev-vdW-DF2 has dispersion. The cell keeps the untreated lattice, so a modified layer can be strained. Energies have no zero-point, thermal or spin–orbit terms, and none is a barrier."], "members": [{"member": "F", "note": "Bonds cut: 3 Si–Si, 1 Si–H and 4 Si–F. It had none of its 4 ligands, and took 4 from other atoms. With the rest in its lowest known form it would be 4.50 eV in r²SCAN+rVV10.", "r²SCAN+rVV10": 5.02, "RPBE": 4.36, "rev-vdW-DF2": 4.79, "HSE06": 4.97}, {"member": "Br", "note": "Bonds cut: 3 Si–Si, 1 Si–H and 4 Si–Br. It had none of its 4 ligands, and took 4 from other atoms. With the rest in its lowest known form it would be 6.51 eV in r²SCAN+rVV10.", "r²SCAN+rVV10": 7.03, "RPBE": 5.71, "rev-vdW-DF2": 6.72, "HSE06": 6.64}, {"member": "I", "note": "Bonds cut: 3 Si–Si, 1 Si–H and 4 Si–I. It had none of its 4 ligands, and took 4 from other atoms. With the rest in its lowest known form it would be 7.09 eV in r²SCAN+rVV10.", "r²SCAN+rVV10": 7.61, "RPBE": 5.94, "rev-vdW-DF2": 7.24, "HSE06": 7.02}], "agreement": {"margin": 0.03, "all methods": {"on_each_member's_sign": {"agree": 3, "disagree": 0}, "on_each_pair's_order": {"agree": 3, "disagree": 0}}, "RPBE against r²SCAN+rVV10": {"on_each_member's_sign": {"agree": 3, "disagree": 0}, "on_each_pair's_order": {"agree": 3, "disagree": 0}, "mean_difference": -1.22, "mean_absolute_difference_as_percent_of_the_mean_size": 18.6, "mean_absolute_difference_in_changes_between_members_as_percent_of_their_mean_size": 39.0}, "rev-vdW-DF2 against r²SCAN+rVV10": {"on_each_member's_sign": {"agree": 3, "disagree": 0}, "on_each_pair's_order": {"agree": 3, "disagree": 0}, "mean_difference": -0.303, "mean_absolute_difference_as_percent_of_the_mean_size": 4.6, "mean_absolute_difference_in_changes_between_members_as_percent_of_their_mean_size": 5.4}, "HSE06 against r²SCAN+rVV10": {"on_each_member's_sign": {"agree": 3, "disagree": 0}, "on_each_pair's_order": {"agree": 3, "disagree": 0}, "mean_difference": -0.343, "mean_absolute_difference_as_percent_of_the_mean_size": 5.2, "mean_absolute_difference_in_changes_between_members_as_percent_of_their_mean_size": 20.8}}}]}